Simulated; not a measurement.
{"formula": "BaSi2TeO8", "space_group": "C2/m", "property": "phonon spectrum", "method": {"name": "harmonic phonons by finite displacements in r²SCAN", "program": "Our DFT code for the forces and phonopy 4.13 for the dynamical matrices, with our own scripts for the force constants, their interpolation and the sums", "known_error": "In our tests of r²SCAN, 11 of 136 crystals with a measured structure had an imaginary mode, and in 7 crystals whose lowest mode was at 20i to 73i cm⁻¹, VASP's lay within 9 cm⁻¹ of it. Those tests had phonopy's usual interpolation, and not this one, which hasn't been tested against measurement. It's least sure for the softest sound waves, which it can make too stiff or too soft, above all in layers, chains or molecules."}, "notes": ["The force constants are from frozen waves at 6 distinct wavevectors, on a superlattice that is at least 9 Å across.", "The LO–TO splitting is from Born charges and ε∞ found by perturbation theory in our DFT code with r²SCAN.", "The optical frequencies at Γ are without the shift of the longitudinal modes.", "The zone's boundary is listed only where a wave doubles the cell.", "A negative frequency is an imaginary one.", "Wavevectors q are in the reciprocal axes of the conventional cell.", "The values leave out spin–orbit coupling.", "The remaining notes are on the crystal's structure and ground state.", "The gap in r²SCAN is typically 20 to 30% too narrow, by our tests."], "caution": "Some of these results are doubtful; see the notes after them.", "structure": {"cell": {"a": 8.085, "b": 5.261, "c": 7.992, "beta": 93.94}, "sites": [["Ba", "2a", 0, 0, 0], ["Si", "4i", 0.3669, 0, 0.7025], ["Te", "2c", 0, 0, 0.5], ["O", "4i", 0.2318, 0, 0.5405], ["O", "4i", 0.3119, 0, 0.8867], ["O", "8j", 0.0153, 0.2472, 0.3259]], "relaxed_in": "r²SCAN", "starting_structure": "a calculated one from the Alexandria database"}, "values": {"has_imaginary_modes": true, "most_imaginary_frequency_cm-1": -38, "most_imaginary_at": "q = (1, 0, 1/2)", "highest_frequency_cm-1": 1133, "optical_frequencies_at_gamma_cm-1": [44, 70, 107, 134, 160, 187, 200, 208, 237, 248, 287, 308, 320, 364, 385, 422, 428, 436, 466, 472, 483, 544, 567, 631, 632, 825, 845, 868, 901, 952, 965, 1062, 1123], "highest_longitudinal_frequency_at_gamma_cm-1": 1133, "frequencies_at_zone_boundary_cm-1": {"q = (1, 0, 1/2)": [-38, 95, 97, 106, 107, 124, 130, 175, 188, 221, 230, 271, 285, 289, 303, 317, 324, 359, 388, 419, 428, 458, 521, 521, 554, 582, 588, 681, 827, 846, 918, 935, 950, 1030, 1073, 1077], "q = (0, 0, 1/2)": [8, 51, 54, 57, 88, 97, 123, 172, 187, 190, 228, 233, 247, 280, 312, 326, 371, 380, 423, 427, 455, 466, 472, 487, 542, 569, 632, 658, 825, 845, 868, 904, 952, 970, 1123, 1133], "q = (1/2, 1/2, 0)": [13, 51, 88, 104, 127, 155, 177, 178, 222, 226, 250, 262, 282, 300, 306, 321, 348, 358, 359, 420, 436, 444, 486, 520, 560, 595, 620, 632, 854, 880, 896, 922, 958, 1015, 1078, 1082], "q = (1, 0, 0)": [34, 70, 81, 102, 105, 121, 167, 172, 198, 199, 216, 271, 291, 292, 312, 326, 331, 347, 388, 407, 433, 458, 516, 521, 554, 587, 592, 676, 827, 846, 919, 937, 948, 1033, 1069, 1080], "q = (1/2, 1/2, 1/2)": [54, 68, 70, 108, 118, 162, 178, 188, 206, 212, 255, 263, 290, 298, 309, 315, 348, 358, 360, 421, 437, 443, 486, 518, 547, 608, 620, 632, 854, 879, 897, 925, 957, 1005, 1080, 1086]}, "dispersion_cm-1": {"(ζ, 0, 0)": {"ζ = 0": [0, 0, 0, 44, 82, 107, 134, 160, 187, 208, 219, 237, 248, 287, 308, 353, 370, 385, 422, 428, 437, 466, 473, 523, 544, 567, 632, 637, 825, 845, 869, 939, 952, 1035, 1062, 1123], "ζ = 1/2*": [36, 57, 76, 85, 102, 114, 129, 176, 176, 211, 233, 252, 265, 287, 317, 336, 347, 364, 398, 405, 451, 467, 487, 525, 547, 579, 617, 657, 826, 847, 892, 939, 952, 1033, 1065, 1103], "ζ = 1": [34, 70, 81, 102, 105, 121, 167, 172, 198, 199, 216, 271, 291, 292, 312, 326, 331, 347, 388, 407, 433, 458, 516, 521, 554, 587, 592, 676, 827, 846, 919, 937, 948, 1033, 1069, 1080]}, "(0, ζ, 0)": {"ζ = 0": [0, 0, 0, 70, 72, 107, 134, 167, 187, 200, 208, 237, 248, 287, 320, 364, 379, 385, 428, 436, 441, 466, 473, 483, 544, 571, 631, 632, 825, 869, 901, 952, 965, 979, 1062, 1123], "ζ = 1/2*": [28, 59, 91, 110, 123, 161, 184, 196, 204, 216, 251, 258, 269, 290, 306, 332, 351, 361, 391, 404, 432, 436, 482, 532, 555, 590, 609, 647, 864, 875, 894, 940, 945, 1009, 1071, 1088], "ζ = 1": [34, 70, 81, 102, 105, 121, 167, 172, 198, 199, 216, 271, 291, 292, 312, 326, 331, 347, 388, 407, 433, 458, 516, 521, 554, 587, 592, 676, 827, 846, 919, 937, 948, 1033, 1069, 1080]}, "(0, 0, ζ)": {"ζ = 0": [0, 0, 0, 44, 71, 107, 160, 170, 187, 202, 208, 237, 248, 287, 308, 325, 365, 385, 422, 428, 453, 466, 473, 487, 544, 567, 632, 657, 825, 845, 869, 904, 952, 970, 1123, 1133], "ζ = 1/4*": [24, 31, 41, 53, 67, 103, 148, 165, 188, 200, 213, 242, 243, 284, 310, 325, 367, 383, 423, 427, 454, 466, 472, 487, 543, 568, 632, 658, 825, 845, 868, 904, 952, 970, 1123, 1133], "ζ = 1/2": [8, 51, 54, 57, 88, 97, 123, 172, 187, 190, 228, 233, 247, 280, 312, 326, 371, 380, 423, 427, 455, 466, 472, 487, 542, 569, 632, 658, 825, 845, 868, 904, 952, 970, 1123, 1133]}}, "density_of_states": {"bin_width_cm-1": 100, "percent_of_modes": [9, 14, 15, 14, 12, 8, 5, 0, 8, 7, 6, 1], "percent_imaginary": 0.1}, "mean_frequency_cm-1": null, "zero_point_energy_meV_per_atom": null, "vibrational_entropy_J_per_K_mol_atoms": null, "isochoric_heat_capacity_J_per_K_mol_atoms": null}, "ground_state": {"method": "r²SCAN", "program": "our DFT code", "energy_above_hull_meV_per_atom": 68, "magnetic_order": "none"}, "notes_on_the_results": {"notes": ["For the interpolation, each force constant, apart from the dipoles' part, which is summed by Ewald's method, is shared among its pair's periodic images, with weights that fall as the seventh power of their distance, and the shares are then adjusted to meet Born and Huang's conditions of rotational invariance and zero stress. That leaves the modes at the superlattice's own wavevectors as they were calculated.", "There are imaginary modes at 1 of the 6 wavevectors that were calculated. The lowest calculated mode is 38i cm⁻¹ at q = (1, 0, 1/2). It has 70% of its kinetic energy on Ba and 29% on O, and moves the atoms mostly along b. Ba moves furthest. So the crystal would distort at 0 K, unless zero-point motion prevents it. Heat can make such a structure stable, which harmonic phonons can't show.", "The sums over the modes don't count as values, since they need every mode to be real. With every imaginary mode, which is 0.1% of all, taken as a real one of the same size, the sums over the zone give a mean frequency of 457 cm⁻¹, a zero-point energy of 85.0 meV per atom, and at 298 K an entropy of 18.1 and a heat capacity of 16.8 J/(K·mol of atoms). The lowest gap in the spectrum runs from 534 to 540 cm⁻¹.", "The dispersion's lines are in the reciprocal axes of the conventional cell, and run from Γ up to the wave that doubles the primitive cell. A point with * is interpolated, which is least sure for the lowest branches, and can make a real mode imaginary, or an imaginary one real. At ζ = 0 the longitudinal modes have their shift for that direction. On a superlattice under 10 Å across, a low mode with * can be off by half or more, as one was in our test of HfVGe."]}, "run_times": {"this_property": ["Our DFT code, r²SCAN single point, 27 runs (12 atoms, 128 k-points): 15 to 54 s each on 4 vCPUs (Intel Xeon), summing to 14 min.", "Our DFT code, r²SCAN single point, 74 runs (24 atoms, 64 k-points): 10 to 25 s each on 16 vCPUs, summing to 22 min.", "Our DFT code, r²SCAN DFPT permittivity and Born charges with their ground state (12 atoms, 63 k-points, further k-points of its own for the field's response): 22 s on 16 vCPUs (Intel Xeon).", "phonopy, phonon spectrum and thermal properties from given force constants (12 atoms): 4 s on 4 vCPUs (AMD EPYC).", "phonopy, phonon spectrum and thermal properties from given force constants (12 atoms): 27 s on 1 vCPU (Intel Xeon).", "phonopy, phonon density of states from given force constants (12 atoms): 9 s on 1 vCPU (Intel Xeon).", "phonopy, phonon dispersion from given force constants (12 atoms): 1 s on 1 vCPU (Intel Xeon).", "Together these used 6.8 vCPU-hours."]}}